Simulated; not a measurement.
{"formula": "Sr2LaRhO6", "space_group": "P2_1/c", "property": "Bader charges", "method": {"name": "r²SCAN, with Bader's analysis of the density", "program": "our DFT code", "known_error": "In our tests on over 100 crystals, our DFT code's and VASP's mean charges of an element differed by 0.01 e in the median, and by about 0.3 e at most, in perchlorates, where our DFT code's match a calculation with all the electrons."}, "notes": ["A Bader charge is not an oxidation state: in a salt it's usually smaller, and in an alloy it also counts how the atoms share the space.", "Our own script averages the atoms' charges, and gives any maximum of the density on a bond between two like atoms of a non-metal or metalloid to those atoms.", "Electrons between the atoms, as in an electride, count as an atom's unless the density has a maximum there.", "The remaining notes are on the crystal's structure and ground state.", "Without a U, r²SCAN can turn an insulating oxide or halide with moments into a metal.", "r²SCAN can give a metal moments that are too large, or that the real one lacks, and can choose the wrong order."], "caution": "The crystal's structure or ground state is in some doubt; see the notes after the results.", "values": {"mean_charges_e": {"Sr": 1.62, "La": 2.06, "Rh": 1.85, "O": -1.19}, "mean_basin_volumes_Å3": {"Sr": 16.9, "La": 17.8, "Rh": 10.2, "O": 14.1}}, "structure": {"cell": {"a": 5.871, "b": 5.978, "c": 10.086, "beta": 124.35}, "sites": [["Sr", "4e", 0.2674, 0.0465, 0.7521], ["La", "2a", 0, 0, 0], ["Rh", "2d", 0.5, 0, 0.5], ["O", "4e", 0.1845, 0.0287, 0.2765], ["O", "4e", 0.2812, 0.6898, 0.0471], ["O", "4e", 0.3694, 0.2314, 0.0531]], "relaxed_in": "r²SCAN", "starting_structure": "a calculated one from the Alexandria database"}, "ground_state": {"method": "r²SCAN", "program": "our DFT code", "energy_above_hull_meV_per_atom": 47, "magnetic_order": "ferromagnetic"}, "notes_on_the_results": {"notes": ["The remaining notes are on the crystal's structure and ground state.", "The ground state leaves out spin–orbit coupling, which is strong on Rh, and can change or remove the moments, and with them the order and any gap."]}, "run_times": {"this_property": ["Our DFT code, r²SCAN single point with Bader charges (20 atoms, 480 k-points, spin-polarised): 1.9 min on 16 vCPUs (AMD EPYC)."]}}